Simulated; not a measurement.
{"formula": "FeVO4", "space_group": "P-1", "property": "band gap and magnetic moments under pressure", "method": {"name": "r²SCAN+U+rVV10 (U = 2.5 eV on Fe and 1 eV on V), from cells of slightly less and more volume with the shape and atoms relaxed, at 0 K", "program": "dft", "known_error": "In our tests of r²SCAN on nine mostly stiff crystals without moments, the gap's dE/d ln V was on average 1.0 eV from the measured one and its dE/dP 7 meV per GPa, though a soft crystal's error per GPa can be many times that, and those tests say nothing of a magnet's slopes."}, "notes": ["The remaining notes are on the crystal's structure and ground state.", "In our tests on oxides, the gap in r²SCAN with a U missed measured ones by 0.5 eV on average, and was about as often too wide as too narrow.", "r²SCAN+U+rVV10 can choose the wrong magnetic order, or give one to a crystal that really has none."], "caution": "Some of these results are doubtful; see the notes after them.", "structure": {"cell": {"a": 4.884, "b": 5.132, "c": 5.929, "alpha": 89.75, "beta": 72.55, "gamma": 80.79}, "sites": [["Fe", "2i", 0.0142, 0.2467, 0.3507], ["V", "2i", 0.3624, 0.1918, 0.7758], ["O", "2i", 0.2119, 0.3873, 0.5825], ["O", "2i", 0.238, 0.9065, 0.7982], ["O", "2i", 0.256, 0.8884, 0.3458], ["O", "2i", 0.265, 0.334, 0.0499]], "relaxed_in": "r²SCAN+U+rVV10 (U = 2.5 eV on Fe and 1 eV on V)", "starting_structure": "a calculated one from the Alexandria database"}, "values": {"gap_slope_with_pressure_meV_per_GPa": null, "gap_slope_with_log_volume_eV": null, "least_direct_gap_slope_with_log_volume_eV": -0.55, "log_moment_slope_with_log_volume": 0.06, "hydrostatic_bulk_modulus_GPa": 86.2}, "measured": ["Measured on VFeO4 (P2/c): bulk modulus 174 GPa (high-pressure powder XRD)."], "ground_state": {"method": "r²SCAN+U+rVV10", "program": "dft", "energy_above_hull_meV_per_atom": 6, "band_gap_eV": 2.48, "magnetic_order": "antiferromagnetic"}, "notes_on_the_results": {"notes": ["With 2% less and more volume (steps of 0.02 in ln V), and the shape and atoms relaxed, in the same magnetic order, the pressure changes by +1.78 and −1.67 GPa, which is a bulk modulus of 86.2 GPa. Each 1% of volume changes a by 0.27%, b by 0.43% and c by 0.44%, and the angles too.", "The r²SCAN+U+rVV10 gap changes by +7 meV when squeezed and by −18 meV when stretched. Those make no single slope. The squeezed side alone gives a dE/d ln V of −0.35 eV and the stretched side −0.89, and neither counts as a result.", "The least direct gap changes by +10 meV when squeezed and by −12 meV when stretched, so its dE/d ln V is −0.55 eV and its dE/dP is 6.4 meV per GPa.", "The integral of the spin density's size, which is 0.79 μB per atom, changes by −0.12% when squeezed and by +0.11% when stretched, so d ln m/d ln V is 0.06.", "A slope of under 1 eV in the volume is within the method's error, so even its sign is unsure.", "The remaining notes are on the crystal's structure and ground state.", "The crystal's relaxation began in space group P2_1/c with 24 atoms in the primitive cell, and didn't keep that symmetry.", "The crystal's strongest bonds, judged by their lengths, formed layers before its relaxation, and now form a three-dimensional network.", "The crystal lies 6 meV per atom above another structure of this formula, a measured one (COD 1544379) in space group Cmcm."]}, "run_times": {"this_property": ["r²SCAN+U+rVV10 relaxation in a fixed cell, 11 runs (24 atoms, 168 k-points, spin-polarised): from 32 s (2 steps) to 70 s (5 steps) on 16 vCPUs (AMD EPYC), summing to 9.8 min.", "r²SCAN+U+rVV10 single point with band energies, 3 runs (24 atoms, 168 k-points, bands at 73 k-points, spin-polarised): 23 to 30 s each on 16 vCPUs (AMD EPYC), summing to 82 s.", "Together these used 3.0 vCPU-hours."]}}